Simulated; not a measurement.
{"formula": "K2B12F12·2H2O", "space_group": "P2_1/c", "property": "orbital make-up of the electronic states", "method": {"name": "r²SCAN, with Löwdin's projections of the states", "program": "our DFT code", "known_error": "In our tests on 61 crystals, our DFT code and VASP agreed within 0.05 eV on a centre and 1 point on a share nine times in ten, but another choice of orbitals often changes a share by 10 to 60% of itself, and typically moves a centre by 0.1 eV, or by 0.3 for an early metal's d and 0.7 for a metal's p."}, "notes": ["Our DFT code projects the states on free atoms' orbitals, made orthogonal by Löwdin's method, and our own script averages over energy, so counts and shares are approximate.", "A shell's centre is the mean energy of the middle 80% of its filled states, over all its element's atoms, and its marks are the means around their 10% and 90% points. Its count includes its share of the bonds, so a formally empty shell has one too.", "What a shell has below the lowest energy that is counted, as in the 2s bands of N, O and F, is left out, so its count can be short.", "Energies are from the valence-band top, and states are counted down to −12 eV, or −17 for K 3p. A shell may have gaps between its marks, so its centre is a mean and needn't be a level. Weight in a distant band can pull a mark far out, and the centre too.", "The shares of the highest filled and the lowest empty state are means over any states that are degenerate with them. Those within 0.3 eV can differ, since a flatter band nearby can outweigh that state.", "The remaining notes are on the crystal's structure and ground state.", "The gap in r²SCAN is typically 20 to 30% too narrow, by our tests."], "caution": "Some of these results are doubtful; see the notes after them.", "structure": {"cell": {"a": 7.309, "b": 11.26, "c": 9.195, "beta": 103.33}, "sites": [["K", "4e", 0.1254, 0.157, 0.438], ["H", "4e", 0.1939, 0.6188, 0.8494], ["H", "4e", 0.295, 0.6051, 1.0123], ["B", "4e", 0.2932, 0.0564, 0.0214], ["B", "4e", 0.3009, 0.5599, 0.3902], ["B", "4e", 0.3667, 0.5889, 0.5882], ["B", "4e", 0.3799, 0.0861, 0.8586], ["B", "4e", 0.489, 0.0398, 0.1768], ["B", "4e", 0.4976, 0.1474, 0.0342], ["O", "4e", 0.1762, 0.5884, 0.9436], ["F", "4e", 0.1288, 0.1101, 0.0364], ["F", "4e", 0.1428, 0.6072, 0.2966], ["F", "4e", 0.2591, 0.6605, 0.6578], ["F", "4e", 0.2703, 0.1581, 0.7499], ["F", "4e", 0.4789, 0.0748, 0.3192], ["F", "4e", 0.4875, 0.232, 0.5587]], "relaxed_in": "r²SCAN", "starting_structure": "a measured one from the Crystallography Open Database"}, "values": {"filled_shells": {"K 3p": {"electrons_per_atom": 6.0, "centre_eV": -11.74, "lower_mark_eV": -11.8, "upper_mark_eV": -11.7}, "H 1s": {"electrons_per_atom": 0.3, "centre_eV": -7.2, "lower_mark_eV": -7.9, "upper_mark_eV": -4.4}, "B 2p": {"electrons_per_atom": 1.8, "centre_eV": -4.76, "lower_mark_eV": -9.7, "upper_mark_eV": -0.1}, "O 2p": {"electrons_per_atom": 5.0, "centre_eV": -3.91, "lower_mark_eV": -7.6, "upper_mark_eV": -1.8}, "F 2p": {"electrons_per_atom": 5.5, "centre_eV": -5.11, "lower_mark_eV": -7.4, "upper_mark_eV": -2.8}}, "shares_within_0.3_eV_of_the_valence_band_top_percent": {"B 2p": 63, "F 2p": 33, "the rest": 4}, "shares_within_0.3_eV_of_the_conduction_band_bottom_percent": {"B 2p": 28, "F 2p": 12, "H 1s": 1, "the rest": 58}, "shares_of_the_highest_filled_state_percent": {"B 2p": 62, "F 2p": 33, "the rest": 4}, "shares_of_the_lowest_empty_state_percent": {"B 2p": 28, "F 2p": 10, "H 1s": 2, "the rest": 61}}, "ground_state": {"method": "r²SCAN", "program": "our DFT code", "energy_above_hull_meV_per_atom": 214, "magnetic_order": "none"}, "notes_on_the_results": {"notes": ["The highest energy at which K 3p holds most of the states is −11.69 eV, and the next band begins 0.95 eV above that.", "The rest of the states lies in shells that aren't named, such as most elements' outer s, or in no orbital, as between the atoms. At the conduction-band bottom it is so large that the named shells are a poor description. Most metals' empty p shells aren't projected on, so their neighbours' counts and shares take in part of that weight."]}, "run_times": {"this_property": ["Our DFT code, r²SCAN single point with density of states (64 atoms, 36 k-points, 280-point k-mesh for the density of states): 3.7 min on 16 vCPUs (Intel Xeon)."]}}